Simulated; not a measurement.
{"formula": "Mn3FeCo4", "space_group": "P4/mmm", "property": "phonon-limited electrical resistivity", "method": {"name": "Harmonic phonons and their coupling to each spin's electrons by linear response in PBEsol, without spin–orbit coupling, and then the Boltzmann equation with the spins held in the ground state's order, whose result our own script scales to the converged plasma energies", "program": "dft", "known_error": "It leaves out magnons and disorder of the spins, and in our tests it gave 0.24 to 0.79 times the measured resistivities of seven magnets that are ordered at 300 K, and Fe's current a polarisation of 21%, against 77% measured in a film (arXiv:2412.20531)."}, "notes": ["Its metals are perfectly ordered here, and a real alloy of them may not be. The resistivity is the ordered model's. Scattering by disorder is left out, and can far outweigh the phonons', so the disordered alloy's may be many times higher.", "The mesh of phonons stands for a supercell 11 Å wide.", "The resistivity that is given without an axis is the inverse of the conductivity's mean over directions, any mean free path is a mean too, and each plasma energy a root mean square.", "Magnons and disorder of the spins are left out. They add to the resistivity and mix the two spins' currents, the more so the nearer the ordering temperature is, which isn't calculated here.", "A magnet's phonons are interpolated plainly, with no correction from the mesh for the Fermi surface, which can put λ a fifth or more off.", "These numbers are for spins that are held in order, which can itself make directions differ. If the real crystal orders only below 300 K, or not at all, then at 300 K its current isn't polarised, and any disordered moments may scatter more than the phonons do.", "It's in PBEsol since we don't run r²SCAN's linear response on magnets.", "The remaining notes are on the crystal's structure and ground state.", "r²SCAN puts the magnetic metals Cr, Fe and Co too low in energy beside many of their compounds, so one that has been made can seem unstable, most of all where that element is among its competing phases.", "r²SCAN can give a metal moments that are too large, or that the real one lacks, and can choose the wrong order.", "r²SCAN's large moments on Mn made several metals' volumes over 5% too large in our tests."], "caution": "Some of these results are doubtful; see the notes after them.", "values": {"resistivity_300K_microohm_cm": 11, "resistivity_by_axis_300K_microohm_cm": {"a": 11, "c": 13}, "current_weighted_mean_free_path_300K_nm": 19, "currents_spin_polarisation_towards_the_majority_percent": 17, "largest_size_of_that_polarisation_along_any_direction_percent": 25, "carriers_by_spin": {"majority": {"plasma_energy_eV": 3.8, "states_at_fermi_level_per_eV_per_atom": 0.62, "electron_phonon_coupling_lambda": 0.27, "transport_electron_phonon_coupling": 0.28}, "minority": {"plasma_energy_eV": 1.9, "states_at_fermi_level_per_eV_per_atom": 0.093, "electron_phonon_coupling_lambda": 0.11, "transport_electron_phonon_coupling": 0.1}}}, "structure": {"cell": {"a": 2.84, "c": 11.39}, "sites": [["Mn", "1a", 0, 0, 0], ["Mn", "2g", 0, 0, 0.2495], ["Fe", "1b", 0, 0, 0.5], ["Co", "2h", 0.5, 0.5, 0.1241], ["Co", "2h", 0.5, 0.5, 0.3789]], "relaxed_in": "r²SCAN", "starting_structure": "a calculated one from the Alexandria database"}, "ground_state": {"method": "r²SCAN", "program": "dft", "energy_above_hull_meV_per_atom": 48, "magnetic_order": "ferromagnetic"}, "notes_on_the_results": {"notes": ["The values aren't for the structure given, but for the one to which it relaxes again in PBEsol, where its volume is 3.3% smaller. The moments within its atoms' spheres are 7% below the ground state's, and its net moment is 16.74 μB per formula unit, against the ground state's 17.12.", "The current is shared between the spins by Ziman's formula, as if only phonons scattered, and no collision flipped a spin. Its polarisation is then +17% in the mean over directions, and runs from +14% to +25% with the direction.", "Any mean free path isn't scaled to the converged plasma energies, and its convergence wasn't checked. With an eighth of the points on the mesh for the Fermi surface, the resistivity differs by up to 8%. For any spin that carries much of the current, the full mesh's density of states is within 3% of the converged one. The phonons' own mesh wasn't refined. At q = (0, 0, 0.5), q = (0.5, 0, 0.5) and q = (0.5, 0.5, 0.5) in the reciprocal axes of the cell that is given, where a distortion would double the primitive cell, the phonons are merely interpolated, so an instability there could be missed."]}, "run_times": {"this_property": ["PBEsol single point, 2 runs (8 atoms, spin-polarised): 4 s (98 k-points) and 20 s (972 k-points) on 4 vCPUs.", "PBEsol relaxation (8 atoms, 392 k-points, spin-polarised, 6 steps): 16 s on 4 vCPUs (AMD EPYC 9R45).", "PBEsol DFPT electron–phonon coupling with its ground state and Boltzmann resistivity (8 atoms, 432 k-points, 16-point q-mesh, 8,192-point fine k- and q-mesh, spin-polarised): 15 min on 60 vCPUs (AMD EPYC).", "Together these used 15 vCPU-hours."]}}